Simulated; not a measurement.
{"formula": "TiMnRhSi", "space_group": "F-43m", "property": "piezoelectric response", "method": {"name": "r²SCAN, from the Berry phases and stresses of strained cells, the Born charges and the vibrations at Γ, at 0 K", "program": "dft", "known_error": "In our tests of r²SCAN on three crystals like wurtzite, d₃₃ was 2 to 20% from the measured one, and a soft crystal's coefficients, or those whose electrons' and atoms' parts largely cancel, can be much further off."}, "notes": ["The coefficients are the independent ones of one domain, in Voigt's notation, with x along a and y in the plane of a and b. e is for a held strain, and d for a free crystal. Both change sign in the inverted crystal.", "The remaining notes are on the crystal's structure and ground state.", "In an intermetallic compound, boride, carbide or silicide of a transition metal, the gap in r²SCAN can be too wide as well as too narrow."], "structure": {"cell": {"a": 5.856}, "sites": [["Ti", "4a", 0, 0, 0], ["Mn", "4c", 0.25, 0.25, 0.25], ["Rh", "4d", 0.75, 0.75, 0.75], ["Si", "4b", 0.5, 0.5, 0.5]], "relaxed_in": "r²SCAN", "starting_structure": "a calculated one from the Open Quantum Materials Database"}, "values": {"largest_longitudinal_e_C_per_m2": 0.7, "largest_longitudinal_d_pC_per_N": 2.8, "largest_shear_d_pC_per_N": 4.8, "size_of_hydrostatic_d_pC_per_N": 0.0, "largest_longitudinal_g_mV_m_per_N": 5.9, "largest_thickness_coupling_k2_percent": 0.3, "largest_shear_thickness_coupling_k2_percent": 0.6, "largest_clamped_film_e31f_C_per_m2": 0.71, "largest_harvesting_figure_GPa": 1.1, "e_C_per_m2": {"e14": -0.61}, "d_pC_per_N": {"d14": -4.8}, "elastic_constants_GPa": {"C11": 434, "C12": 143, "C44": 126}}, "ground_state": {"method": "r²SCAN", "program": "dft", "energy_above_hull_meV_per_atom": 65, "magnetic_order": "none"}, "notes_on_the_results": {"notes": ["The longitudinal e is largest in size along [111], at −0.70 C/m². Of that, −0.51 comes from the electrons with the atoms held, and −0.19 from the atoms' shifts, to which the vibration at 272 cm⁻¹ (47% Rh, 42% Ti and 11% Si, by kinetic energy) gives −0.92.", "A plate's most nearly longitudinal thickness vibration has a coupling k² of up to 0.3%, with the plate's normal along [111]. Along it, the static permittivity with the cell held is 53.0, and the stiffness against stretching is 408 GPa. A shear thickness vibration's k² is up to 0.6%, with the normal along [110]. Its motion is along (x, y, z) = (0.00, 0.00, 1.00), with an e of 0.61 C/m² in size and a stiffness at zero field of 126 GPa. The static permittivity along that normal is 53.0.", "In a film that its substrate holds in the plane, the transverse coefficient e₃₁,f, which is the charge on its faces for a stretch in the plane, is up to 0.71 C/m² in size, with the film's normal along (x, y, z) = (0.42, 0.42, 0.81). With that normal, e₃₁,f is +0.71 C/m² for a stretch along (x, y, z) = (0.71, −0.71, 0.00), against +0.22 for one across that. Of the +0.71, +0.52 comes from the electrons with the atoms held, and +0.19 from the atoms' shifts, to which the vibration at 272 cm⁻¹ (47% Rh, 42% Ti and 11% Si, by kinetic energy) gives +0.93. The harvesting figure e₃₁,f²/ε is up to 1.1 GPa, with the normal along (x, y, z) = (0.42, 0.42, 0.81), where the film's relative permittivity is 53.2.", "In size, the largest longitudinal d is 2.8 pC/N, along [111]. The largest voltage coefficient g of a plate with electrodes on its faces, which is d over the free crystal's permittivity, both along its normal, is 5.9 mV m/N, along [111]. The largest shear coefficient of any cut is 4.8 pC/N in size, with the field along [001], and the shear in the plane normal to the field. The crystal isn't polar, so an equal pressure on all sides gives no polarisation."]}, "run_times": {"this_property": ["r²SCAN DFPT Γ-point phonons, permittivity and Born charges with their ground state (4 atoms, 432 k-points, further k-points of its own for the field's response): 24 s on 4 vCPUs (Intel Xeon).", "r²SCAN single point with Berry-phase polarisation, 3 runs (4 atoms, 11×11×11 k-mesh): 8 to 18 s each on 4 vCPUs (Intel Xeon), summing to 43 s.", "Together these used 4.5 vCPU-minutes."]}}